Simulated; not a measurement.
{"title": "In dissolved in ZrC", "series": ["Guests in ZrC, between the sites", "Guests in ZrC, on the C site", "Guests in ZrC, on the Zr site", "In in conducting carbides, between the sites", "In in conducting carbides, on a metal's site", "In in conducting carbides, on a non-metal's site"], "method": "Plane-wave PAW DFT in our DFT code, in a neutral periodic cell of the ideal crystal, of fixed size, at 0 K, with no zero-point energy or spin–orbit coupling. The learned potentials PET-MAD-S 1.6 and PET-OMat-S 1.0 proposed starting structures, and give none of the values. r²SCAN relaxed them with quicker settings: a 2×2×2 k-mesh, a smearing of 0.2 eV, coarser grids, larger cores for a host's late metals, and plane waves that fade out around 390 eV. r²SCAN's energies are single points at those structures, on a 5×5×5 mesh (interpolated from a coarser one) with that cutoff at 390 eV and a search for lower electronic and magnetic states, and are extrapolated from a smearing of 0.1 eV to none. PBEsol, RPBE and optB86b-vdW gave single points on the coarse mesh, with spin only where r²SCAN has moments and with those structures stretched to each one's own lattice, and take r²SCAN's correction for the mesh.", "definitions": "A solution energy is that of putting one guest atom in the crystal, and is positive where that costs energy. The guest comes from body-centred tetragonal In. A removed host atom goes to a reservoir at either of two limits. Each is where the host meets that pure element (hexagonal close-packed Zr; diamond) or, if that comes first, where the other element's vacancies cost nothing. Each method has its own limits, which are named as in r²SCAN. These are outer bounds, which ignore antisites, the host's other compounds and any that the guest would form. A relaxation volume is by how much the defect would swell a free crystal, from the cell's pressure. The strain energy is roughly what that swelling would take off the solution energy, and hasn't been taken off. A route's highest saddle includes the making of any vacancy, and so is its activation energy in equilibrium, along its easiest direction. Routes and sites that aren't listed aren't compared, and may be lower.", "known_errors": "These solution energies haven't been checked against measurements. Interstitials' barriers in compounds haven't been checked against measurements. In compounds, activation energies were on average 51% off the measured ones, and 9 of 10 were too high. That misses our mark for the values. In tests, a final mesh 1.6 times as dense moved 9 solution energies by 0.03 eV on average (0.9% of their size, and 0.06 eV at most). Cells of twice the size moved 15 solution energies by 0.05 eV on average (1.4% of their size, and 0.19 eV at most). VASP in our DFT code's place moved 9 solution energies by 0.01 eV on average (0.3% of their size, and 0.03 eV at most).", "doubts": ["Some of these results are doubtful; see the notes after them."], "host": {"name": "ZrC", "structure": "rock salt", "space_group": "Fm-3m (225)", "r²SCAN lattice constants, Å": [4.712, 4.712, 4.712], "r²SCAN bulk modulus, GPa": 230, "supercell": "128 sites, at least 13.33 Å from their images", "formation energy, eV per atom": {"r²SCAN": -1.06, "PBEsol": -0.93, "RPBE": -0.92, "optB86b-vdW": -0.99}, "r²SCAN mean Bader charges, e": {"Zr": 2.0, "C": -2.0}, "r²SCAN chemical potentials, in eV from the pure elements'": {"Zr-rich (where C vacancies cost nothing)": {"Zr": -0.98, "C": -1.14}, "C-rich": {"Zr": -2.13, "C": 0.0}}}, "sites": {"on the Zr site": {"solution energy, eV": {"against pure Zr": {"r²SCAN": 5.97, "PBEsol": 6.09, "RPBE": 5.96, "optB86b-vdW": 6.09}, "Zr-rich (where C vacancies cost nothing)": {"r²SCAN": 4.99, "PBEsol": 5.19, "RPBE": 4.99, "optB86b-vdW": 5.3}, "C-rich": {"r²SCAN": 3.84, "PBEsol": 4.22, "RPBE": 4.12, "optB86b-vdW": 4.12}}, "agreement": "r²SCAN, PBEsol, RPBE and optB86b-vdW put its value against pure Zr from 5.96 to 6.09 eV, a spread of 2% of r²SCAN's value.", "in r²SCAN": {"guest's nearest atoms' distances, Å": {"C": [2.43, 2.43, 2.43, 2.43, 2.43, 2.43]}, "guest's Bader charge, e": 1.33, "guest's Bader volume, Å³": 13.4, "guest's moment, μB": 0.0, "relaxation volume, Å³": 2.1, "those distances in the perfect crystal, Å": {"C": [2.36, 2.36, 2.36, 2.36, 2.36, 2.36]}, "guest's distance from the site, Å": 0.0, "largest move of a host atom, Å": 0.08, "strain energy of the fixed cell, eV": 0.0, "atoms around the guest (x y z from it, Å)": "C 0.00 0.00 2.43; C -2.43 0.00 0.00; C 0.00 0.00 -2.43; C 0.00 -2.43 0.00; C 0.00 2.43 0.00; C 2.43 0.00 0.00; Zr -2.35 -2.35 0.00; Zr -2.35 0.00 -2.35; Zr 0.00 2.35 2.35; Zr 0.00 -2.35 -2.35; Zr 2.35 0.00 2.35; Zr -2.35 0.00 2.35; Zr 0.00 2.35 -2.35; Zr 2.35 2.35 0.00; Zr -2.35 2.35 0.00; Zr 0.00 -2.35 2.35; Zr 2.35 0.00 -2.35; Zr 2.35 -2.35 0.00"}}, "on the C site": {"solution energy, eV": {"against pure C": {"r²SCAN": 5.75, "PBEsol": 5.39, "RPBE": 5.62, "optB86b-vdW": 5.57}, "Zr-rich (where C vacancies cost nothing)": {"r²SCAN": 4.6, "PBEsol": 4.42, "RPBE": 4.75, "optB86b-vdW": 4.39}, "C-rich": {"r²SCAN": 5.75, "PBEsol": 5.39, "RPBE": 5.62, "optB86b-vdW": 5.57}}, "agreement": "r²SCAN, PBEsol, RPBE and optB86b-vdW put its value against pure C from 5.39 to 5.75 eV, a spread of 6% of r²SCAN's value.", "in r²SCAN": {"guest's nearest atoms' distances, Å": {"Zr": [2.63, 2.63, 2.63, 2.63, 2.63, 2.63], "C": [3.34, 3.34, 3.34, 3.34, 3.34, 3.34, 3.35, 3.35, 3.35, 3.35, 3.35, 3.35]}, "guest's Bader charge, e": -0.5, "guest's Bader volume, Å³": 20.1, "guest's moment, μB": 0.0, "relaxation volume, Å³": 18.6, "those distances in the perfect crystal, Å": {"Zr": [2.36, 2.36, 2.36, 2.36, 2.36, 2.36]}, "guest's distance from the site, Å": 0.0, "largest move of a host atom, Å": 0.27, "strain energy of the fixed cell, eV": 0.15, "atoms around the guest (x y z from it, Å)": "Zr -2.63 0.00 0.00; Zr 0.00 2.63 0.00; Zr 0.00 0.00 -2.63; Zr 0.00 0.00 2.63; Zr 0.00 -2.63 0.00; Zr 2.63 0.00 0.00; C -2.36 0.00 -2.36; C -2.36 -2.36 0.00; C 0.00 2.36 2.36; C 0.00 -2.36 -2.36; C 2.37 2.36 0.00; C 2.37 0.00 2.36; C -2.37 2.37 0.00; C -2.37 0.00 2.37; C 0.00 2.37 -2.37; C 0.00 -2.37 2.37; C 2.37 0.00 -2.37; C 2.37 -2.37 0.00"}}, "added, as an interstitial": {"solution energy, eV": {"r²SCAN": 8.5, "PBEsol": 8.03, "RPBE": 8.27, "optB86b-vdW": 8.34}, "agreement": "r²SCAN, PBEsol, RPBE and optB86b-vdW put it from 8.03 to 8.50 eV, a spread of 6% of r²SCAN's value.", "in r²SCAN": {"form": "The guest is on a site of C, 0.08 Å from its centre. An atom of C (2.3 Å from the guest) lies off the sites, 1.52 Å from an atom of C.", "guest's nearest atoms' distances, Å": {"C": [2.26], "Zr": [2.61, 2.61, 2.65, 2.65, 2.65, 2.69]}, "guest's Bader charge, e": -0.3, "guest's Bader volume, Å³": 18.7, "guest's moment, μB": 0.0, "relaxation volume, Å³": 25.5, "atoms around the guest (x y z from it, Å)": "C 1.13 -1.60 -1.13; Zr -2.60 0.05 -0.02; Zr 0.02 0.05 2.60; Zr 2.64 0.10 -0.10; Zr 0.05 2.65 -0.05; Zr 0.11 0.10 -2.64; Zr -0.18 -2.68 0.18; C 2.17 -2.25 -0.23; C 0.23 -2.25 -2.18; C -2.34 0.05 2.34; C -2.30 0.05 -2.39; C 2.39 0.05 2.30; C -2.38 -2.33 -0.02; C 0.02 -2.33 2.39; C 0.04 2.41 2.33; C -2.33 2.41 -0.04; C 2.41 2.41 -0.05; C 0.05 2.41 -2.41", "strain energy of the fixed cell, eV": 0.28}}}, "compared": {"Zr-rich (where C vacancies cost nothing)": {"lowest of these sites": {"r²SCAN": "C site", "PBEsol": "C site", "RPBE": "C site", "optB86b-vdW": "C site"}, "each route's highest saddle over the guest on its lowest site, or in a pair with a vacancy where that lies lower, eV": {"as an interstitial": {"r²SCAN": 7.0, "PBEsol": 7.4, "RPBE": 6.93, "optB86b-vdW": 7.43}, "by Zr vacancies": {"r²SCAN": 10.4, "PBEsol": 10.64, "RPBE": 9.11, "optB86b-vdW": 11.16}, "by C vacancies": {"r²SCAN": 3.23, "PBEsol": 3.14, "RPBE": 2.96, "optB86b-vdW": 3.23}}, "such a pair's depth under the lowest site, with its vacancy paid for and with no clusters, eV": {"on C sites": {"r²SCAN": 0.08, "PBEsol": 0.11, "RPBE": 0.09, "optB86b-vdW": 0.1}}, "lowest of these routes": {"r²SCAN": "by C vacancies", "PBEsol": "by C vacancies", "RPBE": "by C vacancies", "optB86b-vdW": "by C vacancies"}}, "C-rich": {"lowest of these sites": {"r²SCAN": "Zr site", "PBEsol": "Zr site", "RPBE": "Zr site", "optB86b-vdW": "Zr site"}, "each route's highest saddle over the guest on its lowest site, eV": {"as an interstitial": {"r²SCAN": 7.68, "PBEsol": 7.49, "RPBE": 7.47, "optB86b-vdW": 7.6}, "by Zr vacancies": {"r²SCAN": 8.79, "PBEsol": 8.8, "RPBE": 7.9, "optB86b-vdW": 8.95}, "by C vacancies": {"r²SCAN": 6.2, "PBEsol": 5.17, "RPBE": 5.26, "optB86b-vdW": 5.77}}, "lowest of these routes": {"r²SCAN": "by C vacancies", "PBEsol": "by C vacancies", "RPBE": "by C vacancies", "optB86b-vdW": "by C vacancies"}}}, "notes_on_the_results": {"doubts": ["The route by Zr vacancies has doubts, which its own record lists."]}, "run_times": ["r²SCAN relaxation of the perfect supercell, in our DFT code (128 atoms): 56 s on 16 vCPUs (AMD EPYC).", "r²SCAN single points at the full cutoff, on the fine mesh with a search for lower electronic states, and on the coarse mesh, in our DFT code (128 atoms): 667 s on 16 vCPUs (AMD EPYC).", "single points in PBEsol, RPBE, optB86b-vdW, in our DFT code (128 atoms): 83 s on 8 vCPUs (AMD EPYC).", "relaxations of a reference crystal or molecule in each functional, in our DFT code, 8 runs (2 to 8 atoms): 4 to 25 s each on 8 vCPUs (AMD EPYC).", "a search for single sites' forms with the learned potential PET-OMat-S 1.0, which only proposes structures, 2 runs (128 atoms): 95 to 97 s each on 4 vCPUs (AMD EPYC).", "r²SCAN relaxations of one site, in our DFT code, 2 runs (128 atoms): 86 to 94 s each on 8 vCPUs (AMD EPYC 9755).", "r²SCAN single points at the full cutoff, on the fine mesh with a search for lower electronic states, and on the coarse mesh, in our DFT code, 6 runs (128 to 129 atoms): 25 to 29 s each on one H100.", "single points in PBEsol, RPBE, optB86b-vdW, in our DFT code, 3 runs (128 to 129 atoms): 10 to 30 s each on one H100.", "a search for forms and paths with the learned potential PET-OMat-S 1.0, which only proposes structures, 2 runs (129 atoms): 943 to 1,018 s each on 8 vCPUs (Intel Xeon).", "a stretch of the search for the lowest path, which is many r²SCAN relaxations and elastic bands, in our DFT code (129 atoms): 122 s on one H100."]}